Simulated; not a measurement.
{"formula": "CaLaNi17", "space_group": "R3m", "property": "Bader charges", "method": {"name": "r²SCAN, with Bader's analysis of the density", "program": "our DFT code", "known_error": "In our tests on over 100 crystals, our DFT code's and VASP's mean charges of an element differed by 0.01 e in the median, and by about 0.3 e at most, in perchlorates, where our DFT code's match a calculation with all the electrons."}, "notes": ["Sites are numbered by element in the order of the structure's list, and are given only where an element's atoms differ by 0.05 e or more.", "A Bader charge is not an oxidation state: in a salt it's usually smaller, and in an alloy it also counts how the atoms share the space.", "Our own script averages the atoms' charges, and gives any maximum of the density on a bond between two like atoms of a non-metal or metalloid to those atoms.", "Electrons between the atoms, as in an electride, count as an atom's unless the density has a maximum there.", "The remaining notes are on the crystal's structure and ground state.", "r²SCAN can give a metal moments that are too large, or that the real one lacks, and can choose the wrong order."], "structure": {"cell": {"a": 8.3, "c": 12.003}, "sites": [["Ca", "3a", 0, 0, -0.0003], ["La", "3a", 0, 0, 0.3152], ["Ni", "3a", 0, 0, 0.562], ["Ni", "3a", 0, 0, 0.7568], ["Ni", "9b", 0.1643, 0.8357, 0.8364], ["Ni", "9b", 0.1677, 0.8323, 0.4933], ["Ni", "9b", 0.1687, 0.8313, 0.1474], ["Ni", "18c", 0.0007, 0.2878, 0.6594]], "relaxed_in": "r²SCAN", "starting_structure": "a calculated one from the Alexandria database"}, "values": {"mean_charges_e": {"Ca": 1.37, "La": 1.48, "Ni": -0.17}, "charges_of_unlike_sites_e": {"Ni1": -0.02, "Ni2": 0.0, "Ni3": -0.23, "Ni4": -0.18, "Ni5": -0.23, "Ni6": -0.15}, "mean_basin_volumes_Å3": {"Ca": 12.2, "La": 18.8, "Ni": 12.2}}, "ground_state": {"method": "r²SCAN", "program": "our DFT code", "energy_above_hull_meV_per_atom": 20, "magnetic_order": "ferromagnetic"}, "run_times": {"this_property": ["Our DFT code, r²SCAN single point with Bader charges (19 atoms, 400 k-points, spin-polarised): 2.0 min on 16 vCPUs (AMD EPYC)."]}}